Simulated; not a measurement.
{"formula": "C3H12BN", "space_group": "R3m", "property": "relaxed structure and formation energy", "method": {"name": "r²SCAN+rVV10", "program": "dft", "known_error": "On molecular and organic crystals with hydrogen in our tests, none with a Hubbard U, it put 14 formation energies 0.1 eV per atom below their measured enthalpies, and made volumes 5% too small, on average. Its competing phases and elements may have used any of our builds. Put on one zero, their energies agreed within 0.13 meV per atom in nine of ten, but about one magnetic run in fifty ended in another state."}, "notes": ["A learned potential took the relaxation's first steps, and DFT finished it. No distortion of lower symmetry was looked for, except any that an order of spins or orbitals brings, so the crystal may be unstable against one.", "The hull is built from a list of measured and predicted phases of these elements, in the same method. Most of those were relaxed by a learned potential and then loosely by DFT, which in a few left the potential's cell as it was.", "The formation energy leaves out zero-point energy, which matters with so much hydrogen.", "The cohesive energy is relative to free atoms, and not to free molecules.", "An organic compound can lie far above the hull and still keep, since its bonds change only over high barriers.", "A label such as H1 counts that element's sites, in the structure's order.", "The formation energy is relative to graphite, H₂ molecules, α-rhombohedral B and N₂ molecules.", "Our list of phases has no other structure of this formula, so none was compared.", "In a crystal of molecules, the gap in r²SCAN+rVV10 was typically 35 to 45% narrower than by G₀W₀ in our tests."], "values": {"formation_energy_eV_per_atom": -0.182, "energy_above_hull_meV_per_atom": 211, "cohesive_energy_eV_per_atom": 3.84, "band_gap_eV": 6.99, "gap_is_direct": false, "least_direct_gap_eV": 7.09, "density_g_per_cm3": 0.94, "volume_Å3_per_atom": 7.61, "magnetic_order": "none", "dimensions_of_bonding": 0, "is_polar": true, "nearest_neighbours_Å": {"C–H": 1.09, "H–B": 1.22, "C–N": 1.48}, "neighbours": {"C": "3 H at 1.09 Å and 1 N at 1.48 Å", "H1": "1 C at 1.09 Å", "H2": "1 B at 1.22 Å", "H3": "1 C at 1.09 Å", "B": "3 H at 1.22 Å and 1 N at 1.61 Å", "N": "3 C at 1.48 Å and 1 B at 1.61 Å"}, "lowest_mixture_of_other_formulas": [{"formula": "CH4", "space_group": "I-43m", "share_of_atoms": 0.882, "formation_energy_eV_per_atom": -0.258, "structure_is_from": "the Materials Project"}, {"formula": "BN", "space_group": "P6_3/mmc", "share_of_atoms": 0.118, "formation_energy_eV_per_atom": -1.409, "structure_is_from": "the Materials Project"}], "energy_above_that_mixture_meV_per_atom": 211}, "measured": ["Measured at 150 K: a = 9.079 Å and c = 5.892 Å (Journal of the American Chemical Society, 2009; COD 4103911). The relaxed volume is 7.7% smaller. In the measured cell, the relaxed fractional coordinates put every atom but H within 0.05 Å of its measured place, and every H within 0.17 Å. A measured place of H is often rough, above all where it was found with X-rays, which hardly see H and put it too near the atom that it is bonded to.", "Measured: volume 8.25 Å³/atom (150 K, diffraction)."], "structure": {"cell": {"a": 8.803, "c": 5.783}, "sites": [["C", "9b", 0.0912, 0.9088, 0], ["H", "9b", 0.0903, 0.9097, 0.1888], ["H", "9b", 0.2569, 0.7431, 0.2375], ["H", "18c", 0.0233, 0.2489, 0.9364], ["B", "3a", 0, 0, 0.6322], ["N", "3a", 0, 0, 0.9106]], "relaxed_in": "r²SCAN+rVV10", "before_relaxation": {"source": "a measured one from the Crystallography Open Database", "space_group": "R3m", "cell": {"a": 9.079, "c": 5.892}, "sites": [["C", "9b", 0.0883, 0.9117, 0], ["H", "9b", 0.087, 0.913, 0.167], ["H", "9b", 0.2627, 0.7373, 0.2489], ["H", "18c", 0.0331, 0.2374, 0.9402], ["B", "3a", 0, 0, 0.6374], ["N", "3a", 0, 0, 0.9119]]}}, "notes_on_the_results": {"notes": ["Its volume ends 8% smaller than in the measured structure from which it began. The calculation leaves out thermal and zero-point expansion.", "The strongest bonds, judged by their lengths, form separate C₃H₁₂BN groups, and the shortest contact between those is H–H at 2.44 Å. Between atoms other than H it is C–C at 3.76 Å.", "No moments survive from a start with parallel spins.", "The band gap is indirect, from a point near k = (0.04, 0.56, 0.43) to Γ. The least direct gap lies at Γ. Here k is in the reciprocal axes of the conventional cell."]}, "run_times": {"relaxation_and_ground_state": ["r²SCAN+rVV10 single point (17 atoms, 4×4×4 k-mesh, spin-polarised): 9 s on 4 vCPUs (Intel Xeon).", "r²SCAN+rVV10 relaxation (17 atoms, 4×4×4 k-mesh, 9 steps): 17 s on 4 vCPUs (Intel Xeon).", "r²SCAN+rVV10 relaxation (17 atoms, 7×7×7 k-mesh, 2 steps): 8 s on 16 vCPUs (Intel Xeon).", "r²SCAN+rVV10 single point with band energies (17 atoms, 80 k-points, bands at 67 k-points): 6 s on 16 vCPUs (Intel Xeon).", "r²SCAN+rVV10 single point with band energies, 2 runs (17 atoms, 80 k-points): 9 s (bands at 25 k-points) and 10 s (bands at 31 k-points) on 4 vCPUs (Intel Xeon).", "Together these used 6.7 vCPU-minutes."]}}